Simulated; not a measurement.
{"formula": "Ti5Bi", "space_group": "P-62m", "property": "optical response and colour of a metal", "method": {"name": "r²SCAN", "program": "dft", "known_error": "In our tests on 21 metals, its reflectance near 633 nm missed the measured one by 4 percentage points in the median, but by 19 to 28 in copper, TiN and AuAl₂, and in an earlier test by 38 in VN."}, "notes": ["The spectrum is that of independent particles, without local fields or spin–orbit coupling. The free electrons' damping isn't calculated, but taken as 0.1 eV. The transitions between bands are smeared by 0.1 eV, and their lifetimes, which would smooth peaks and dips, are left out.", "A reflectance is a flat surface's at normal incidence, and the colour is that of its mirror reflection in daylight. They and ε are means over polarisations. The film is free-standing and has that mean ε, and the sunlight is AM1.5G. The sphere is far smaller than the wavelength, and a value for a range is a mean over photon energy.", "These are the figures of the magnetic order that is given, and can change much with that order. The plasma energy and colour can be far off if the moments are false.", "The lowest plasmon is taken as the first energy at which ε₁ rises through zero with an ε₂ under 2, or under 5 if that zero is sharp. The strongest peak of energy loss can lie far higher. Over 8 eV ε₁ often grazes zero, so the plasmon can be many eV wide, and another zero could have counted. Its energy hasn't been tested against measurement."], "caution": "The crystal's structure or ground state is in some doubt; see the notes after the results.", "structure": {"cell": {"a": 5.116, "c": 4.863}, "sites": [["Ti", "2c", "1/3", "2/3", 0], ["Ti", "3g", 0.3241, 0, 0.5], ["Bi", "1a", 0, 0, 0]], "relaxed_in": "r²SCAN", "starting_structure": "a calculated one from the Open Quantum Materials Database"}, "values": {"unscreened_plasma_energy_of_free_electrons_eV": 2.51, "least_unscreened_plasma_energy_over_polarisations_eV": 2.15, "polarisation_of_plasmon_and_onset": "along c", "lowest_plasmon_eV": 17.47, "interband_onset_eV": null, "reflectance_percent": {"450 nm": 55, "550 nm": 55, "633 nm": 57, "650 nm": 58}, "permittivity_at_633_nm": {"ε1": 0.02, "ε2": 25}, "interband_ε2": {"0.5 eV": 48, "0.75 eV": 38, "1 eV": 45, "1.25 eV": 34, "1.5 eV": 28, "2 eV": 24, "3 eV": 17, "5 eV": 8.3}, "colour_CIELAB": {"L*": 80, "a*": -1, "b*": 1, "C*": 1}, "sunlight_absorbed_by_an_opaque_piece_percent": 42, "daylight_through_a_10_nm_film_percent": 19, "width_of_hyperbolic_range_eV": 0.0, "absorption_of_a_small_sphere_in_water_um2_per_um3": {"400 to 700 nm": 13, "700 to 1350 nm": 4.0}, "mean_interband_ε2_from_800_to_2500_nm": 38}, "ground_state": {"method": "r²SCAN", "program": "dft", "energy_above_hull_meV_per_atom": 109, "magnetic_order": "ferrimagnetic"}, "notes_on_the_results": {"notes": ["The free electrons' plasma energy is 2.51 eV (2.2 across c and 3.1 along c). The plasmon is given for light polarised along c, where the crystal conducts best. That polarisation's ε₁ first rises through zero at 0.56 eV, but with an ε₂ of 41 that is too damped to count as a plasmon. The lowest zero that is sharp, or has little loss, is the plasmon at 17.47 eV.", "Up to 8 eV, the mean ε₂ of the transitions between bands has a local peak of 8.4 at 6.2 eV. For light polarised along c, the ε₂ of the transitions between bands is already over 1 at 0.3 eV, the lowest energy that is looked at, so no onset is given. A clear window, in which it stays under 1 just above the plasmon, is looked for only where the plasmon lies under 5 eV.", "At 633 nm, by axis, ε is 1.4 + 24i across c and −2.7 + 27i along c. Depending on the polarisation, it reflects 56% across c and 60% along c, a contrast of 4 points.", "The absorption of a small sphere of it in water has no strong, clear peak between 0.5 and 5 eV, but rises to 60 μm² per μm³ by 5 eV. The sphere's plasmon needs ε₁ near −3.5 and a small ε₂.", "From 1.89 eV to 2.18 eV, ε₁ is negative for one polarisation and positive for another, and that is the widest of several such stretches. But to count as hyperbolic it has to be larger in size than ε₂ in both, and no such range is 0.05 eV wide. Within that stretch it comes nearest at 2.05 eV, where ε is 2.8 + 24i across c and −2.6 + 23i along c.", "The remaining notes are on the crystal's structure and ground state.", "Another structure of this formula, one from Alexandria in space group Cmmm, lies 89 meV per atom below the crystal.", "DFT often gives a metal weak moments that the real one lacks, so this one's may not be real."]}, "run_times": {"this_property": ["r²SCAN single point with independent-particle optics (6 atoms, 10×10×10 k-mesh, 98 bands, k·p interpolation between the k-points, spin-polarised): 2.2 min on 4 vCPUs (Intel Xeon)."]}}